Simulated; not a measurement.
{"formula": "Ge4Te3Se", "space_group": "P2/c", "property": "electric field gradients and quadrupole couplings", "method": {"name": "r²SCAN+rVV10", "program": "dft", "known_error": "In our tests on 74 crystals, 83 quadrupole couplings of various elements lay typically 10% from the measured ones, and within 25% four times in five, though small ones can be far off."}, "notes": ["The gradients are for atoms at rest. Vzz is the tensor's principal value of largest size. A coupling is the size of eQVzz/h, for the isotope's tabulated quadrupole moment Q (Stone, IAEA, INDC(NDS)-0833, 2021). A site's number counts its element's sites in the structure's order.", "Spin–orbit coupling is left out, which can move the gradients at and beside Te. In our tests it moved some heavy elements' by next to nothing, and Bi's in Bi₂Se₃ by over half.", "The remaining notes are on the crystal's structure and ground state.", "The ground state's two gaps alone don't show whether spin–orbit coupling has inverted the bands."], "caution": "Some of these results are doubtful; see the notes after them.", "values": {"sites": {"Ge1": {"Vzz_1e21_V_per_m2": 3.65, "asymmetry": 0.37, "Vzz_axis": "along its bonds to Se and Te", "isotope": "73Ge", "quadrupole_coupling_size_MHz": 17.3, "highest_NQR_line_MHz": 2.85}, "Ge2": {"Vzz_1e21_V_per_m2": -0.54, "asymmetry": 0.44, "Vzz_axis": "at 33° to its shortest bond (to Se)", "isotope": "73Ge", "quadrupole_coupling_size_MHz": 2.54, "highest_NQR_line_MHz": 0.416}, "Te1": {"Vzz_1e21_V_per_m2": 4.97, "asymmetry": 0.04}, "Te2": {"Vzz_1e21_V_per_m2": -3.04, "asymmetry": 0.98}, "Te3": {"Vzz_1e21_V_per_m2": -4.9, "asymmetry": 0.14}, "Se": {"Vzz_1e21_V_per_m2": 4.09, "asymmetry": 0.03}}}, "structure": {"cell": {"a": 7.178, "b": 8.523, "c": 7.197, "beta": 109.95}, "sites": [["Ge", "4g", 0.2473, 0.1483, 0.4917], ["Ge", "4g", 0.2679, 0.3413, 0.0157], ["Te", "2e", 0, 0.3722, 0.25], ["Te", "2e", 0, 0.8774, 0.25], ["Te", "2f", 0.5, 0.6231, 0.25], ["Se", "2f", 0.5, 0.1377, 0.25]], "relaxed_in": "r²SCAN+rVV10", "starting_structure": "a calculated one from the Alexandria database"}, "ground_state": {"method": "r²SCAN+rVV10", "program": "dft", "energy_above_hull_meV_per_atom": 60, "magnetic_order": "none"}, "notes_on_the_results": {"notes": ["By Löwdin's projections, Ge1's p orbital along the axis of Vzz holds 0.67 electrons, and the two across it 0.72 each on average; Ge2's p orbital along the axis of Vzz holds 0.71 electrons, and the two across it 0.72 each on average. These counts move charge from anions to cations, so they compare only between sites with like neighbours, and to about 0.03 electron. In our tests an imbalance of under 0.2 electron followed the gradient poorly.", "Where the asymmetry is near 1, Vzz's sign and axis say little.", "The remaining notes are on the crystal's structure and ground state.", "In r²SCAN+rVV10, a gap as narrow as this crystal's is often half the real one, or less."]}, "run_times": {"this_property": ["r²SCAN+rVV10 single point with electric field gradients (16 atoms, 120 k-points): 13 s on 16 vCPUs (AMD EPYC).", "r²SCAN+rVV10 single point (16 atoms, 120 k-points): 18 s on 16 vCPUs (AMD EPYC).", "Together these used 8.3 vCPU-minutes."]}}